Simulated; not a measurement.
{"material": "amorphous SiO₂/largely crystalline HfO₂ with an oxide layer of 75% Al and 25% V", "family": "dipole layers between amorphous silica and largely crystalline hafnia", "design": {"dopant": "V", "codopant": "Al", "share": 75}, "added_cations_1e14_per_cm2": {"Al": 5.44, "V": 1.81}, "method": "Learned potentials made this structure. NEP89 quenched the two films, and PET-MAD relaxed them, and then, with every mass set to 25 u, melted the middle of the stack at 5000 K, held it at 3200 K for 4.5 ps, cooled it to 1400 K in 9 ps and then to 100 K, and relaxed it. r²SCAN at 500 eV (PAW, Γ point, dipole correction) then relaxed it for up to 12 steps, towards 0.12 eV/Å. Atoms tagged 0 stayed where the potentials put them, and those tagged 2 moved as one body. The undoped stacks' and crystalline oxides' values were calculated beforehand in the DFT code, with the same PAW files. A threshold shift is the vacuum step of a blank, which is the same stack with a layer of HfO₂, less this stack's.", "check_against_measurements": "This method missed its check: for six elements, differences between mean shifts were 0.32 V off, where 0.25 was allowed and predicting no change gives 0.44. That supports a large change's direction, and not its size. The other quantities are unchecked. Measured with Al alone, in other stacks: +40 mV for each 10¹⁴/cm² (Suarez-Segovia et al., IEEE Electron Device Letters), and +0.12 V for 0.56 nm of its oxide (Zheng et al., IEEE Transactions on Electron Devices, 2022). No measured shift was compared for V.", "limits": "There is no silicon channel, gate metal or fixed charge, and the layer was put at the interface by hand. The potentials have no explicit long-range electrostatics. PET-MAD's energies favour large dipoles more than r²SCAN's do, so it probably exaggerates differences between layers. The slab's free faces can set its gap. The melt's height is fixed by an assumed volume for each oxide, which the added thickness mostly repeats.", "note": "This is one small glass. Its step scatters from glass to glass by 0.6 to 1.2 V, depending on the layer, so only the mean of many is a prediction. A state's shares are as the DFT code divides it among the atoms, and another division would give other shares.", "zero_of_the_shifts": "The blank only adds HfO₂ to HfO₂, which should shift nothing, yet its vacuum step lies 0.26 ± 0.05 V from that of the stack with no layer, for an unknown cause. So the zero of these shifts is unsure by about that much, and those from the blank were mostly more negative than the measured ones.", "threshold_shift_of_all_cells_V": {"mean": 0.284, "standard_error": 0.077, "cells": 127, "mean_from_the_stack_with_no_layer": 0.555}, "r2SCAN": {"vacuum_step_hafnia_less_silica_eV": -2.291, "slab_gap_eV": 2.428, "highest_filled_state_shares": {"O": 0.95, "Si": 0.0, "Hf": 0.04, "Al": 0.0, "V": 0.01}, "lowest_empty_state_shares": {"O": 0.28, "Si": 0.01, "Hf": 0.0, "Al": 0.01, "V": 0.7}, "threshold_shift_V": 0.466, "largest_force_left_eV_per_angstrom": 0.098, "dopants": {"Al": {"effective_coordination_number": 4.01, "oxygen_bond_angstrom": 1.768, "share_of_its_oxygens_on_Si": 0.48, "share_of_its_oxygens_on_Hf": 0.43}, "V": {"effective_coordination_number": 3.93, "oxygen_bond_angstrom": 1.731, "share_of_its_oxygens_on_Si": 0.44, "share_of_its_oxygens_on_Hf": 0.22}}, "Si_O_Si_bridges": 40, "oxygens_on_one_Si": 16, "O_O_bonds": 0}, "structure_from_the_learned_potentials": {"cell_angstrom": [10.5, 10.5, 29.0], "elements": "O Si O O O O O O Si Si O O O Si O O O Si O O Si O O O Si Si O Si Si Si Si O O O O O O Si Si O Si O Si O O O O O Si Si O O O Si O O O Si O O Si O Si O O Si Si O O O O O Hf O O O Hf O O O O O O O O O Hf O Hf O O O O O O O Hf O O O O O Hf O Hf O O O Hf O Hf Hf Hf O O O Hf O Hf Hf O O O Hf Hf O Hf O Hf O O Hf O O O Hf O Hf Hf Hf O Hf O O O Al O O O O O O O Al O V O Al O Al Al O V Al O O", "tags": "1100001100011111010100011011000110001000100101011100010010010101011010002121112222112222121221221112211112122222121211112112212221221111121221111111111111111111111111", "positions_angstrom": [[9.392, 5.032, 12.62], [0.662, 1.334, 9.512], [7.84, 9.416, 5.893], [8.157, 5.403, 7.682], [1.144, 0.239, 6.14], [3.814, 4.537, 5.88], [7.742, 9.298, 10.347], [6.5, 0.959, 10.03], [5.002, 1.686, 6.415], [2.759, 5.348, 6.843], [5.724, 2.92, 5.669], [3.38, 1.194, 14.5], [5.156, 9.203, 10.541], [5.552, 0.797, 16.547], [6.985, 4.66, 11.753], [4.894, 7.217, 12.411], [7.448, 3.324, 9.191], [8.368, 5.471, 11.468], [1.737, 1.59, 8.262], [0.254, 7.875, 14.69], [8.158, 5.497, 6.054], [0.932, 2.723, 5.942], [3.029, 6.828, 6.261], [9.068, 5.103, 10.056], [8.755, 8.522, 11.377], [9.995, 9.21, 8.945], [10.047, 8.485, 10.386], [0.762, 2.113, 11.822], [6.322, 9.556, 6.459], [4.019, 7.942, 6.877], [8.679, 4.283, 8.732], [5.247, 5.75, 10.229], [9.261, 9.103, 12.795], [1.177, 5.092, 6.742], [6.14, 9.698, 8.077], [0.122, 8.522, 5.897], [1.98, 2.644, 12.774], [4.744, 5.787, 8.739], [5.435, 4.437, 6.124], [9.903, 0.354, 8.995], [5.46, 4.518, 11.263], [5.652, 0.36, 5.798], [0.051, 3.935, 6.519], [4.411, 4.761, 12.507], [9.838, 3.474, 7.914], [5.186, 3.163, 10.413], [8.956, 8.503, 7.933], [1.186, 0.718, 10.991], [9.677, 9.054, 14.388], [6.143, 2.361, 9.343], [4.578, 7.365, 8.313], [5.369, 8.294, 6.045], [9.338, 4.465, 5.566], [5.088, 8.862, 12.124], [8.583, 6.984, 5.654], [2.973, 9.179, 6.786], [0.337, 2.763, 10.324], [1.333, 9.26, 6.743], [5.412, 1.902, 7.96], [1.364, 0.216, 17.465], [9.041, 8.372, 6.311], [6.888, 0.609, 17.503], [1.845, 1.586, 6.642], [8.11, 7.049, 11.586], [5.596, 4.886, 7.686], [2.485, 2.488, 14.328], [6.384, 9.88, 9.7], [3.397, 1.702, 6.232], [6.482, 9.253, 12.831], [3.217, 5.222, 8.425], [0.969, 8.95, 8.3], [6.674, 5.241, 5.425], [6.52, 7.59, 23.149], [4.386, 0.263, 17.613], [10.476, 5.852, 23.522], [1.428, 5.896, 19.611], [8.101, 9.299, 18.305], [9.38, 2.471, 19.872], [2.418, 9.348, 23.569], [5.223, 9.339, 23.518], [2.736, 4.093, 21.745], [0.017, 4.104, 21.559], [4.065, 9.362, 19.788], [6.576, 6.002, 19.354], [2.418, 5.842, 23.563], [7.992, 0.594, 21.758], [6.518, 0.591, 23.145], [7.664, 9.344, 23.575], [0.464, 3.977, 19.503], [0.023, 0.595, 21.562], [9.29, 0.414, 18.22], [10.468, 2.355, 23.513], [2.742, 0.593, 21.754], [4.161, 7.476, 17.849], [5.273, 7.585, 21.56], [7.995, 7.598, 21.764], [2.817, 9.293, 17.826], [2.973, 6.626, 14.401], [5.419, 2.343, 16.238], [5.266, 4.09, 21.552], [2.412, 2.347, 23.564], [7.092, 3.948, 18.038], [5.4, 0.693, 19.496], [9.4, 9.218, 19.981], [2.826, 5.807, 18.161], [0.025, 7.609, 21.569], [1.65, 4.26, 17.589], [7.989, 4.099, 21.752], [3.856, 5.842, 22.035], [7.659, 2.344, 23.564], [9.107, 5.848, 22.048], [1.269, 4.096, 23.142], [5.756, 6.608, 16.48], [5.272, 0.586, 21.557], [1.747, 7.364, 17.215], [5.221, 5.835, 23.514], [5.465, 7.762, 19.452], [9.755, 2.178, 16.663], [0.15, 7.539, 19.495], [8.25, 5.696, 18.178], [5.217, 2.343, 23.511], [5.377, 5.215, 14.924], [6.549, 8.117, 17.663], [1.274, 7.598, 23.152], [1.269, 0.596, 23.147], [4.082, 5.707, 19.85], [3.858, 9.343, 22.041], [7.664, 5.841, 23.573], [9.102, 2.348, 22.039], [6.681, 9.468, 19.742], [10.474, 9.356, 23.533], [3.853, 2.344, 22.034], [4.243, 2.406, 19.839], [9.255, 7.599, 18.024], [7.565, 6.031, 16.389], [8.322, 2.333, 18.169], [9.666, 4.22, 17.912], [6.514, 4.092, 23.14], [0.408, 0.498, 19.418], [9.111, 9.348, 22.053], [2.743, 7.595, 21.757], [5.539, 4.022, 19.403], [1.362, 2.224, 19.523], [9.395, 5.847, 19.967], [6.721, 2.171, 19.621], [4.665, 3.831, 15.833], [5.531, 10.287, 15.261], [8.238, 8.953, 15.209], [7.968, 3.372, 14.352], [10.37, 4.448, 15.029], [2.864, 9.118, 15.69], [5.495, 7.692, 14.873], [10.385, 10.41, 14.872], [1.806, 7.688, 15.387], [1.454, 9.148, 19.392], [9.409, 3.723, 13.784], [9.984, 2.282, 12.821], [6.648, 9.016, 14.53], [3.256, 3.783, 14.865], [0.366, 3.611, 16.464], [0.401, 0.924, 16.121], [4.571, 4.792, 17.391], [4.427, 6.127, 13.663], [3.796, 10.065, 14.508], [3.842, 9.47, 12.908], [1.313, 2.308, 15.465]]}, "structure_after_r2SCAN": {"cell_angstrom": [10.5, 10.5, 29.0], "elements": "O Si O O O O O O Si Si O O O Si O O O Si O O Si O O O Si Si O Si Si Si Si O O O O O O Si Si O Si O Si O O O O O Si Si O O O Si O O O Si O O Si O Si O O Si Si O O O O O Hf O O O Hf O O O O O O O O O Hf O Hf O O O O O O O Hf O O O O O Hf O Hf O O O Hf O Hf Hf Hf O O O Hf O Hf Hf O O O Hf Hf O Hf O Hf O O Hf O O O Hf O Hf Hf Hf O Hf O O O Al O O O O O O O Al O V O Al O Al Al O V Al O O", "tags": "1100001100011111010100011011000110001000100101011100010010010101011010002121112222112222121221221112211112122222121211112112212221221111121221111111111111111111111111", "positions_angstrom": [[9.394, 5.012, 12.632], [0.675, 1.307, 9.489], [7.84, 9.416, 5.893], [8.157, 5.403, 7.682], [1.144, 0.239, 6.14], [3.814, 4.537, 5.88], [7.769, 9.275, 10.317], [6.544, 0.937, 10.022], [5.002, 1.686, 6.415], [2.759, 5.348, 6.843], [5.724, 2.92, 5.669], [3.523, 1.016, 14.361], [5.181, 9.154, 10.478], [5.663, 0.579, 16.368], [7.005, 4.574, 11.746], [4.894, 7.091, 12.291], [7.448, 3.324, 9.191], [8.372, 5.409, 11.46], [1.737, 1.59, 8.262], [0.293, 7.658, 14.631], [8.158, 5.497, 6.054], [0.932, 2.723, 5.942], [3.029, 6.828, 6.261], [9.103, 5.056, 10.066], [8.743, 8.434, 11.32], [9.995, 9.21, 8.945], [10.056, 8.439, 10.365], [0.819, 2.036, 11.771], [6.322, 9.556, 6.459], [4.019, 7.942, 6.877], [8.679, 4.283, 8.732], [5.296, 5.696, 10.206], [9.252, 8.934, 12.768], [1.177, 5.092, 6.742], [6.14, 9.698, 8.077], [0.122, 8.522, 5.897], [2.082, 2.512, 12.676], [4.744, 5.787, 8.739], [5.435, 4.437, 6.124], [9.903, 0.354, 8.995], [5.49, 4.45, 11.218], [5.652, 0.36, 5.798], [0.051, 3.935, 6.519], [4.436, 4.643, 12.457], [9.838, 3.474, 7.914], [5.186, 3.1, 10.392], [8.956, 8.503, 7.933], [1.195, 0.64, 10.941], [9.74, 8.85, 14.323], [6.164, 2.332, 9.327], [4.578, 7.365, 8.313], [5.369, 8.294, 6.045], [9.338, 4.465, 5.566], [5.107, 8.731, 12.031], [8.583, 6.984, 5.654], [2.973, 9.179, 6.786], [0.387, 2.728, 10.314], [1.333, 9.26, 6.743], [5.412, 1.902, 7.96], [1.515, -0.014, 17.302], [9.041, 8.372, 6.311], [7.006, 0.382, 17.305], [1.845, 1.586, 6.642], [8.06, 6.98, 11.51], [5.596, 4.886, 7.686], [2.616, 2.305, 14.201], [6.408, 9.866, 9.678], [3.397, 1.702, 6.232], [6.505, 9.096, 12.747], [3.217, 5.222, 8.425], [0.969, 8.95, 8.3], [6.674, 5.241, 5.425], [6.709, 7.309, 22.917], [4.509, 0.058, 17.44], [10.666, 5.57, 23.291], [1.607, 5.631, 19.445], [8.275, 9.02, 18.013], [9.571, 2.162, 19.637], [2.607, 9.067, 23.338], [5.412, 9.058, 23.287], [2.926, 3.811, 21.514], [0.206, 3.822, 21.328], [4.245, 9.106, 19.572], [6.729, 5.782, 19.067], [2.608, 5.561, 23.332], [8.182, 0.312, 21.526], [6.708, 0.31, 22.914], [7.854, 9.063, 23.344], [0.655, 3.709, 19.294], [0.213, 0.314, 21.331], [9.439, 0.139, 17.955], [10.658, 2.074, 23.282], [2.932, 0.312, 21.523], [4.293, 7.213, 17.658], [5.463, 7.304, 21.329], [8.184, 7.316, 21.533], [2.97, 9.066, 17.693], [3.051, 6.434, 14.357], [5.571, 2.121, 16.045], [5.455, 3.808, 21.321], [2.602, 2.066, 23.333], [7.269, 3.689, 17.841], [5.61, 0.434, 19.277], [9.566, 8.946, 19.733], [2.988, 5.548, 17.988], [0.214, 7.328, 21.338], [1.824, 3.997, 17.423], [8.178, 3.818, 21.521], [4.046, 5.561, 21.804], [7.849, 2.063, 23.332], [9.296, 5.566, 21.817], [1.458, 3.815, 22.911], [5.908, 6.329, 16.32], [5.461, 0.305, 21.326], [1.829, 7.141, 17.129], [5.411, 5.554, 23.283], [5.652, 7.542, 19.222], [9.904, 1.954, 16.469], [0.337, 7.285, 19.245], [8.435, 5.424, 17.956], [5.407, 2.062, 23.28], [5.507, 4.995, 14.764], [6.652, 7.932, 17.408], [1.464, 7.316, 22.921], [1.459, 0.315, 22.916], [4.25, 5.397, 19.641], [4.048, 9.062, 21.81], [7.854, 5.559, 23.342], [9.292, 2.067, 21.808], [6.877, 9.204, 19.509], [10.664, 9.074, 23.302], [4.042, 2.062, 21.803], [4.431, 2.137, 19.609], [9.414, 7.328, 17.79], [7.73, 5.819, 16.189], [8.474, 2.062, 17.948], [9.847, 3.963, 17.717], [6.704, 3.811, 22.909], [0.538, 0.261, 19.204], [9.3, 9.067, 21.822], [2.933, 7.314, 21.526], [5.693, 3.755, 19.174], [1.546, 1.958, 19.336], [9.567, 5.595, 19.738], [6.912, 1.91, 19.434], [4.812, 3.603, 15.642], [5.591, 10.033, 15.125], [8.311, 8.793, 15.189], [8.101, 3.268, 14.39], [10.568, 4.315, 14.923], [2.938, 8.899, 15.569], [5.622, 7.427, 14.704], [10.499, 10.195, 14.734], [1.861, 7.475, 15.3], [1.619, 8.918, 19.238], [9.496, 3.655, 13.736], [10.058, 2.216, 12.79], [6.735, 8.799, 14.423], [3.362, 3.595, 14.76], [0.531, 3.378, 16.298], [0.546, 0.695, 15.971], [4.745, 4.531, 17.215], [4.515, 6.02, 13.584], [3.849, 9.869, 14.396], [3.84, 9.306, 12.798], [1.45, 2.078, 15.321]]}, "run_times": ["melt and quench of 2 cells with the learned potential PET-MAD, 64 runs (166 atoms): 2,394 to 5,449 s each on 4 vCPUs (AMD EPYC, Intel Xeon).", "r²SCAN relaxation, 128 runs (166 atoms): 111 to 646 s each on 16 vCPUs (AMD EPYC, Intel Xeon).", "HSE06 single point, 4 runs (166 atoms): 408 to 1,117 s each on 16 vCPUs (AMD EPYC, Intel Xeon)."]}